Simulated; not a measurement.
{"formula": "Y6Sb3As2Se", "space_group": "C2/m", "property": "relaxed structure and formation energy", "method": {"name": "r²SCAN+rVV10", "program": "dft"}, "notes": ["A learned potential took the relaxation's first steps, and DFT finished it. No distortion of lower symmetry was looked for, except any that an order of spins or orbitals brings, so the crystal may be unstable against one.", "The values with spin–orbit coupling rest on a further run, with no atom moved. All the others leave it out.", "The hull is built from a list of measured and predicted phases of these elements, in the same method. Most of those were relaxed by a learned potential and then loosely by DFT, which in a few left the potential's cell as it was.", "In our tests the cohesive energies of 22 transition metals missed by 0.4 eV per atom on average, and a compound carries its elements' errors in proportion.", "The states at the Fermi level are averaged over about 0.1 eV.", "A label such as Y1 counts that element's sites, in the structure's order.", "The formation energy is relative to hcp Y (ferromagnetic in r²SCAN+rVV10, unlike the real metal; the moments lower that metal by about 40 meV per Y atom), rhombohedral Sb, grey As and trigonal Se.", "Our list of phases has no other structure of this formula, so none was compared."], "values": {"formation_energy_eV_per_atom": -1.665, "energy_above_hull_meV_per_atom": 24, "cohesive_energy_eV_per_atom": 5.27, "band_gap_eV": 0.0, "states_at_fermi_level_per_eV_per_atom": 0.18, "unenhanced_sommerfeld_coefficient_mJ_per_K2_per_mol_of_atoms": 0.42, "density_g_per_cm3": 5.82, "volume_Å3_per_atom": 26.8, "magnetic_order": "none", "formation_energy_with_spin_orbit_eV_per_atom": -1.666, "band_gap_with_spin_orbit_eV": 0.0, "states_at_fermi_level_with_spin_orbit_per_eV_per_atom": 0.18, "dimensions_of_bonding": 3, "is_polar": false, "nearest_neighbours_Å": {"Y–As": 2.9, "Y–Se": 2.97, "Y–Sb": 3.02}, "neighbours": {"Y1": "2 As at 2.92 Å, 1 Se at 2.99 Å and 3 Sb (1 at 3.04 and 2 at 3.06 Å)", "Y2": "3 As at 2.93 Å and 3 Sb at 3.07 Å", "Y3": "1 As at 2.90 Å, 2 Se at 2.97 Å and 3 Sb (2 at 3.02 and 1 at 3.04 Å)", "Sb1 and Sb2": "6 Y at 3.02 to 3.07 Å [octahedron, angles 86 to 93°]", "As": "6 Y (1 at 2.90, 2 at 2.92 and 3 at 2.93 Å) [AsY₆ octahedron]", "Se": "6 Y (4 at 2.97 and 2 at 2.99 Å) [SeY₆ octahedron]"}, "lowest_mixture_of_other_formulas": [{"formula": "YSb", "space_group": "Fm-3m", "share_of_atoms": 0.5, "formation_energy_eV_per_atom": -1.405, "structure_is_from": "the Materials Project"}, {"formula": "Y3As2Se", "space_group": "Immm", "share_of_atoms": 0.5, "formation_energy_eV_per_atom": -1.972, "structure_is_from": "OQMD"}], "energy_above_that_mixture_meV_per_atom": 24}, "structure": {"cell": {"a": 18.47, "b": 4.225, "c": 8.476, "beta": 103.46}, "sites": [["Y", "4i", 0.1666, 0, 0.5951], ["Y", "4i", 0.1708, 0, 0.0742], ["Y", "4i", 0.4951, 0, 0.2514], ["Sb", "2a", 0, 0, 0], ["Sb", "4i", 0.3354, 0, 0.6665], ["As", "4i", 0.3336, 0, 0.1679], ["Se", "2c", 0, 0, 0.5]], "relaxed_in": "r²SCAN+rVV10", "before_relaxation": {"source": "a calculated one from the Alexandria database", "space_group": "C2/m", "cell": {"a": 18.552, "b": 4.242, "c": 8.53, "beta": 103.62}, "sites": [["Y", "4i", 0.1661, 0, 0.5951], ["Y", "4i", 0.1707, 0, 0.0735], ["Y", "4i", 0.495, 0, 0.2522], ["Sb", "2a", 0, 0, 0], ["Sb", "4i", 0.3352, 0, 0.6667], ["As", "4i", 0.3335, 0, 0.1678], ["Se", "2c", 0, 0, 0.5]]}}, "notes_on_the_results": {"notes": ["Through its 2 As and 1 Se, Y1 shares edges with 3 Y, and corners with 9 Y (Y–As/Se–Y 91 to 180°). Through its 3 As, Y2 shares edges with 3 Y, and corners with 9 Y (Y–As–Y 91 to 178°). Through its 1 As and 2 Se, Y3 shares edges with 3 Y, and corners with 9 Y (Y–As/Se–Y 91 to 180°). That count leaves out Sb.", "No lower state came from starting with parallel spins."], "on_the_method": {"known_error": "On compounds with a large volume per atom in our tests, it missed measured formation enthalpies by 0.06 eV per atom and volumes by 1.7% on average. Its competing phases and elements may have used any of our builds. Put on one zero, their energies agreed within 0.13 meV per atom in nine of ten, but about one magnetic run in fifty ended in another state."}}, "run_times": {"relaxation_and_ground_state": ["The learned potential PET-MAD, first guess at the structure, which DFT may not use (12 atoms): 11 s on 4 vCPUs (Intel Xeon).", "r²SCAN+rVV10 single point (12 atoms, 36 k-points, spin-polarised): 22 s on 4 vCPUs (AMD EPYC).", "r²SCAN+rVV10 single point, 4 runs (12 atoms): from 7 s (120 k-points, light settings) to 15 s (288 k-points) on 16 vCPUs (AMD EPYC), summing to 47 s.", "r²SCAN+rVV10 relaxation (12 atoms, 135 k-points, 5 steps): 17 s on 16 vCPUs (AMD EPYC).", "r²SCAN+rVV10 single point with band energies (12 atoms, 135 k-points, bands at 225 k-points): 17 s on 16 vCPUs (AMD EPYC).", "r²SCAN+rVV10 single point with density of states (12 atoms, 80 k-points, 640-point k-mesh for the density of states): 17 s on 16 vCPUs (AMD EPYC).", "r²SCAN+rVV10+SOC single point with density of states (12 atoms, 80 k-points, 640-point k-mesh for the density of states): 63 s on 16 vCPUs (AMD EPYC).", "Together these used 45 vCPU-minutes."]}}